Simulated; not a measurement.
{"formula": "C2H4N6O", "space_group": "Pnn2", "property": "orbital make-up of the electronic states", "method": {"name": "r²SCAN+rVV10, with Löwdin's projections of the states", "program": "our DFT code", "known_error": "In our tests on 61 crystals, our DFT code and VASP agreed within 0.05 eV on a centre and 1 point on a share nine times in ten, but another choice of orbitals often changes a share by 10 to 60% of itself, and typically moves a centre by 0.1 eV, or by 0.3 for an early metal's d and 0.7 for a metal's p."}, "notes": ["Our DFT code projects the states on free atoms' orbitals, made orthogonal by Löwdin's method, and our own script averages over energy, so counts and shares are approximate.", "A shell's centre is the mean energy of the middle 80% of its filled states, over all its element's atoms, and its marks are the means around their 10% and 90% points. Its count includes its share of the bonds, so a formally empty shell has one too.", "Energies are from the valence-band top, and states are counted down to −12 eV. A shell may have gaps between its marks, so its centre is a mean and needn't be a level. Weight in a distant band can pull a mark far out, and the centre too.", "The shares of the highest filled and the lowest empty state are means over any states that are degenerate with them. Those within 0.3 eV can differ, since a flatter band nearby can outweigh that state.", "The rest of the states lies in shells that aren't named, such as most elements' outer s, or in no orbital, as between the atoms.", "The remaining notes are on the crystal's structure and ground state.", "In a crystal of molecules, the gap in r²SCAN+rVV10 was typically 35 to 45% narrower than by G₀W₀ in our tests."], "caution": "Some of these results are doubtful; see the notes after them.", "structure": {"cell": {"a": 10.138, "b": 11.963, "c": 4.071}, "sites": [["C", "4c", 0.0263, 0.2167, 0], ["C", "4c", 0.2457, 0.5453, 0.2924], ["H", "4c", 0.0365, 0.092, 0.337], ["H", "4c", 0.1228, 0.8593, 0.2444], ["H", "4c", 0.1605, 0.494, 0.3635], ["H", "4c", 0.1783, 0.6631, 0.6395], ["O", "4c", 0.1734, 0.0179, 0.5851], ["N", "4c", 0.0245, 0.8584, 0.2024], ["N", "4c", 0.0323, 0.6968, 0.8523], ["N", "4c", 0.0618, 0.3543, 0.6696], ["N", "4c", 0.1543, 0.2183, 0.9043], ["N", "4c", 0.1735, 0.3058, 0.6935], ["N", "4c", 0.25, 0.1418, 0.9675]], "relaxed_in": "r²SCAN+rVV10", "starting_structure": "a measured one from the Crystallography Open Database"}, "values": {"filled_shells": {"C 2p": {"electrons_per_atom": 2.0, "centre_eV": -6.4, "lower_mark_eV": -10.4, "upper_mark_eV": -3.1}, "H 1s": {"electrons_per_atom": 0.5, "centre_eV": -7.63, "lower_mark_eV": -10.2, "upper_mark_eV": -2.9}, "O 2p": {"electrons_per_atom": 4.6, "centre_eV": -3.45, "lower_mark_eV": -6.9, "upper_mark_eV": -1.1}, "N 2p": {"electrons_per_atom": 3.3, "centre_eV": -4.96, "lower_mark_eV": -10.4, "upper_mark_eV": -0.9}}, "shares_within_0.3_eV_of_the_valence_band_top_percent": {"N 2p": 91, "O 2p": 3, "C 2p": 3, "H 1s": 1, "the rest": 2}, "shares_within_0.3_eV_of_the_conduction_band_bottom_percent": {"N 2p": 86, "C 2p": 7, "O 2p": 2, "H 1s": 1, "the rest": 5}, "shares_of_the_highest_filled_state_percent": {"N 2p": 90, "O 2p": 5, "C 2p": 3, "H 1s": 1, "the rest": 1}, "shares_of_the_lowest_empty_state_percent": {"N 2p": 84, "C 2p": 8, "O 2p": 2, "H 1s": 1, "the rest": 5}}, "ground_state": {"method": "r²SCAN+rVV10", "program": "our DFT code", "energy_above_hull_meV_per_atom": 312, "magnetic_order": "none"}, "notes_on_the_results": {"notes": ["What a shell has below the lowest energy that is counted, as in the 2s bands of N, O and F, is left out, so its count can be short. That limit may run through a band here, so the marks and centres of C 2p, H 1s and N 2p may depend on it."]}, "run_times": {"this_property": ["Our DFT code, r²SCAN+rVV10 single point with density of states (52 atoms, 54 k-points, 420-point k-mesh for the density of states): 1.7 min on 16 vCPUs (AMD EPYC)."]}}